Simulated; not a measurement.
{"material": "amorphous Al₀.₈Hf₀.₂O₀.₉₇N₀.₄₂ on GaN", "family": "amorphous insulators on GaN and silicon carbide", "design": {"channel": "GaN", "host": "Al", "guest": "Hf", "share": 0.2, "nitrogen": 0.3}, "what": "one periodic stack of amorphous Al₀.₈Hf₀.₂O₀.₉₇N₀.₄₂ and GaN(0001), with two interfaces", "formula": "Al43Ga120Hf11H18N145O58", "method": "Quenched from the melt with the learned potential PET-MAD, and partly relaxed in r²SCAN with the channel's inner planes held. The barriers use this stack's line-up, HSE06 edges for the channel, and dielectric-dependent PBE0 edges for the vibrating glass. The channel is two mirrored halves, whose backs are capped with hydrogen and face each other across a gap.", "check_against_measurements": {"summary": "Barriers for holes were compared with 18 photoemission values from three groups, mostly of simple oxides on GaN. A change of insulator within one group's values was 0.63 eV off, against 1.03 eV for predicting no change, but among the metal oxides alone it was hardly better than predicting no change. Barriers for electrons failed the same check (1.6 eV off, no better than no change), and oxynitrides, the interface's own dipole and the other properties are unchecked.", "properties": {"barrier for holes": {"bar": "missed, with an error in a change of 0.63 eV, where 0.5 was allowed and predicting no change gives 1.03", "least_change_taken_as_resolved": "0.65 eV"}}, "failed": {"barrier for electrons": "an error in a change of 1.63 eV, against a bar of 0.50 and 1.60 for predicting no change"}}, "known_limit": "Against 12 measured cases on GaN and SiC, ten of this method's conduction edges were within about 0.8 eV, as often high as low. MgO's was about 3 eV too low, and that of an oxide of Al and Ti 1.5 eV too high. So a change in the barrier for electrons between insulators was no better than predicting none.", "caveats": ["By our own rule, a cell is partly crystallised if its cations' strongest Bragg peak is over half a perfect crystal's. Glassy ones have 0.15 to 0.4 of it, and some lie between.", "The hybrid's gaps of these glasses can miss those of real films by about 2 eV either way. Silica's is 9.9 eV against a measured 8.9 (Afanas'ev and Stesmans, 2000), and MgO's barriers on GaN are 2.3 eV for holes and 0.1 for electrons, against a measured 1.2 and 2.8 (Supardan and colleagues, 2019)."], "against_photoemission": "This very pair wasn't compared. In the check's Al₂O₃ on GaN, the insulator's conduction edge over the channel's valence edge is 0.13 eV above the median of 3 series of measurements (whose values span 0.8 eV), and the barrier for holes is within 0.1 eV of the median of 2 series of measurements (whose values span 0.8 eV). Nitrogen moves the valence edge, and this design may miss by another amount.", "quench_ps": 13.8, "partly_crystallised": false, "strongest_bragg_peak_of_the_cations": 0.215, "barriers_ev": {"electrons": 1.182, "holes": 0.793}, "r2scan_gap_at_one_k_point_ev": 1.348, "largest_force_left_ev_angstrom": 0.042, "structure_from_learned_potential": {"lattice_angstrom": [[9.567, 5.524, 0.0], [-9.567, 5.524, 0.0], [0.0, 0.0, 46.284]], "sites_fractional": [["Ga", 0.999, 0.4985, 0.6073], ["Ga", 0.165, 0.8317, 0.6068], ["Ga", 0.9981, 0.997, 0.6066], ["Ga", 0.1655, 0.332, 0.6057], ["Ga", 0.3315, 0.6645, 0.6048], ["Ga", 0.3283, 0.1621, 0.6062], ["Ga", 0.5059, 0.5048, 0.607], ["Ga", 0.6711, 0.8554, 0.6062], ["Ga", 0.4948, 0.004, 0.6022], ["Ga", 0.6656, 0.3334, 0.604], ["Ga", 0.8346, 0.6681, 0.6073], ["Ga", 0.8231, 0.1488, 0.606], ["N", 0.1656, 0.6649, 0.592], ["N", 0.325, 0.9975, 0.5904], ["N", 0.1636, 0.1654, 0.5923], ["N", 0.3347, 0.4986, 0.5926], ["N", 0.4962, 0.8342, 0.5924], ["N", 0.4974, 0.3335, 0.5924], ["N", 0.668, 0.6777, 0.5943], ["N", 0.8407, 0.9995, 0.5892], ["N", 0.6687, 0.1685, 0.5911], ["N", 0.8327, 0.5007, 0.5921], ["N", 0.9998, 0.8322, 0.5924], ["N", 0.9935, 0.3259, 0.5944], ["Ga", 0.1662, 0.6669, 0.5502], ["Ga", 0.331, 0.9995, 0.5492], ["Ga", 0.1658, 0.1659, 0.5503], ["Ga", 0.3338, 0.4994, 0.5501], ["Ga", 0.4997, 0.8328, 0.5497], ["Ga", 0.4991, 0.3331, 0.5502], ["Ga", 0.6675, 0.6686, 0.5511], ["Ga", 0.8348, 0.9999, 0.5486], ["Ga", 0.668, 0.1677, 0.5493], ["Ga", 0.8339, 0.5008, 0.5502], ["Ga", 0.0001, 0.8334, 0.5504], ["Ga", 0.9988, 0.3322, 0.5509], ["N", 0.0, 0.5, 0.5363], ["N", 0.1667, 0.8333, 0.5363], ["N", 0.0, 0.0, 0.5363], ["N", 0.1667, 0.3333, 0.5363], ["N", 0.3333, 0.6667, 0.5363], ["N", 0.3333, 0.1667, 0.5363], ["N", 0.5, 0.5, 0.5363], ["N", 0.6667, 0.8333, 0.5363], ["N", 0.5, 0.0, 0.5363], ["N", 0.6667, 0.3333, 0.5363], ["N", 0.8333, 0.6667, 0.5363], ["N", 0.8333, 0.1667, 0.5363], ["Ga", 0.0, 0.5, 0.494], ["Ga", 0.1667, 0.8333, 0.494], ["Ga", 0.0, 0.0, 0.494], ["Ga", 0.1667, 0.3333, 0.494], ["Ga", 0.3333, 0.6667, 0.494], ["Ga", 0.3333, 0.1667, 0.494], ["Ga", 0.5, 0.5, 0.494], ["Ga", 0.6667, 0.8333, 0.494], ["Ga", 0.5, 0.0, 0.494], ["Ga", 0.6667, 0.3333, 0.494], ["Ga", 0.8333, 0.6667, 0.494], ["Ga", 0.8333, 0.1667, 0.494], ["N", 0.1667, 0.6667, 0.4801], ["N", 0.3333, 1.0, 0.4801], ["N", 0.1667, 0.1667, 0.4801], ["N", 0.3333, 0.5, 0.4801], ["N", 0.5, 0.8333, 0.4801], ["N", 0.5, 0.3333, 0.4801], ["N", 0.6667, 0.6667, 0.4801], ["N", 0.8333, 1.0, 0.4801], ["N", 0.6667, 0.1667, 0.4801], ["N", 0.8333, 0.5, 0.4801], ["N", 0.0, 0.8333, 0.4801], ["N", 1.0, 0.3333, 0.4801], ["Ga", 0.1667, 0.6667, 0.4379], ["Ga", 0.3333, 1.0, 0.4379], ["Ga", 0.1667, 0.1667, 0.4379], ["Ga", 0.3333, 0.5, 0.4379], ["Ga", 0.5, 0.8333, 0.4379], ["Ga", 0.5, 0.3333, 0.4379], ["Ga", 0.6667, 0.6667, 0.4379], ["Ga", 0.8333, 1.0, 0.4379], ["Ga", 0.6667, 0.1667, 0.4379], ["Ga", 0.8333, 0.5, 0.4379], ["Ga", 0.0, 0.8333, 0.4379], ["Ga", 1.0, 0.3333, 0.4379], ["N", 0.0, 0.5, 0.424], ["N", 0.1667, 0.8333, 0.424], ["N", 0.0, 0.0, 0.424], ["N", 0.1667, 0.3333, 0.424], ["N", 0.3333, 0.6667, 0.424], ["N", 0.3333, 0.1667, 0.424], ["N", 0.5, 0.5, 0.424], ["N", 0.6667, 0.8333, 0.424], ["N", 0.5, 0.0, 0.424], ["N", 0.6667, 0.3333, 0.424], ["N", 0.8333, 0.6667, 0.424], ["N", 0.8333, 0.1667, 0.424], ["Ga", 0.0, 0.5, 0.3818], ["Ga", 0.1667, 0.8333, 0.3818], ["Ga", 0.0, 0.0, 0.3818], ["Ga", 0.1667, 0.3333, 0.3818], ["Ga", 0.3333, 0.6667, 0.3818], ["Ga", 0.3333, 0.1667, 0.3818], ["Ga", 0.5, 0.5, 0.3818], ["Ga", 0.6667, 0.8333, 0.3818], ["Ga", 0.5, 0.0, 0.3818], ["Ga", 0.6667, 0.3333, 0.3818], ["Ga", 0.8333, 0.6667, 0.3818], ["Ga", 0.8333, 0.1667, 0.3818], ["N", 0.1667, 0.6667, 0.3679], ["N", 0.3333, 1.0, 0.3679], ["N", 0.1667, 0.1667, 0.3679], ["N", 0.3333, 0.5, 0.3679], ["N", 0.5, 0.8333, 0.3679], ["N", 0.5, 0.3333, 0.3679], ["N", 0.6667, 0.6667, 0.3679], ["N", 0.8333, 1.0, 0.3679], ["N", 0.6667, 0.1667, 0.3679], ["N", 0.8333, 0.5, 0.3679], ["N", 0.0, 0.8333, 0.3679], ["N", 1.0, 0.3333, 0.3679], ["H", 0.3333, 1.0, 0.3459], ["H", 0.1667, 0.1667, 0.3459], ["H", 0.3333, 0.5, 0.3459], ["H", 0.5, 0.8333, 0.3459], ["H", 0.6667, 0.6667, 0.3459], ["H", 0.6667, 0.1667, 0.3459], ["H", 0.8333, 0.5, 0.3459], ["H", 0.0, 0.8333, 0.3459], ["H", 1.0, 0.3333, 0.3459], ["Ga", 0.0107, 0.5059, 0.9994], ["Ga", 0.1742, 0.8411, 0.0019], ["Ga", 0.0085, 0.0064, 0.0009], ["Ga", 0.1753, 0.3412, 0.9957], ["Ga", 0.3399, 0.6715, 0.9995], ["Ga", 0.3433, 0.175, 0.9995], ["Ga", 0.5106, 0.5085, 0.9992], ["Ga", 0.6726, 0.8387, 0.0014], ["Ga", 0.5064, 0.0019, 0.9975], ["Ga", 0.6745, 0.3424, 0.0012], ["Ga", 0.8405, 0.6731, 0.9976], ["Ga", 0.8402, 0.1752, 1.0], ["N", 0.1756, 0.6732, 0.0142], ["N", 0.342, 0.0083, 0.0133], ["N", 0.1755, 0.1765, 0.0128], ["N", 0.3389, 0.5041, 0.0124], ["N", 0.5036, 0.8356, 0.0138], ["N", 0.5062, 0.3401, 0.0143], ["N", 0.6759, 0.6721, 0.0142], ["N", 0.8412, 0.0084, 0.0132], ["N", 0.6726, 0.1723, 0.014], ["N", 0.8437, 0.5088, 0.0137], ["N", 0.0041, 0.8375, 0.014], ["N", 0.0104, 0.3384, 0.013], ["Ga", 0.1678, 0.6669, 0.0562], ["Ga", 0.3354, 0.0018, 0.0557], ["Ga", 0.1685, 0.1691, 0.0554], ["Ga", 0.3336, 0.5, 0.0552], ["Ga", 0.4998, 0.8337, 0.0559], ["Ga", 0.5007, 0.3342, 0.0561], ["Ga", 0.6681, 0.6667, 0.0559], ["Ga", 0.8345, 0.0015, 0.056], ["Ga", 0.6671, 0.167, 0.0558], ["Ga", 0.835, 0.5017, 0.0557], ["Ga", 0.9995, 0.8329, 0.0561], ["Ga", 0.002, 0.3341, 0.0555], ["N", 0.0, 0.5, 0.0699], ["N", 0.1667, 0.8333, 0.0699], ["N", 0.0, 0.0, 0.0699], ["N", 0.1667, 0.3333, 0.0699], ["N", 0.3333, 0.6667, 0.0699], ["N", 0.3333, 0.1667, 0.0699], ["N", 0.5, 0.5, 0.0699], ["N", 0.6667, 0.8333, 0.0699], ["N", 0.5, 0.0, 0.0699], ["N", 0.6667, 0.3333, 0.0699], ["N", 0.8333, 0.6667, 0.0699], ["N", 0.8333, 0.1667, 0.0699], ["Ga", 0.0, 0.5, 0.1122], ["Ga", 0.1667, 0.8333, 0.1122], ["Ga", 0.0, 0.0, 0.1122], ["Ga", 0.1667, 0.3333, 0.1122], ["Ga", 0.3333, 0.6667, 0.1122], ["Ga", 0.3333, 0.1667, 0.1122], ["Ga", 0.5, 0.5, 0.1122], ["Ga", 0.6667, 0.8333, 0.1122], ["Ga", 0.5, 0.0, 0.1122], ["Ga", 0.6667, 0.3333, 0.1122], ["Ga", 0.8333, 0.6667, 0.1122], ["Ga", 0.8333, 0.1667, 0.1122], ["N", 0.1667, 0.6667, 0.1261], ["N", 0.3333, 1.0, 0.1261], ["N", 0.1667, 0.1667, 0.1261], ["N", 0.3333, 0.5, 0.1261], ["N", 0.5, 0.8333, 0.1261], ["N", 0.5, 0.3333, 0.1261], ["N", 0.6667, 0.6667, 0.1261], ["N", 0.8333, 1.0, 0.1261], ["N", 0.6667, 0.1667, 0.1261], ["N", 0.8333, 0.5, 0.1261], ["N", 0.0, 0.8333, 0.1261], ["N", 1.0, 0.3333, 0.1261], ["Ga", 0.1667, 0.6667, 0.1683], ["Ga", 0.3333, 1.0, 0.1683], ["Ga", 0.1667, 0.1667, 0.1683], ["Ga", 0.3333, 0.5, 0.1683], ["Ga", 0.5, 0.8333, 0.1683], ["Ga", 0.5, 0.3333, 0.1683], ["Ga", 0.6667, 0.6667, 0.1683], ["Ga", 0.8333, 1.0, 0.1683], ["Ga", 0.6667, 0.1667, 0.1683], ["Ga", 0.8333, 0.5, 0.1683], ["Ga", 0.0, 0.8333, 0.1683], ["Ga", 1.0, 0.3333, 0.1683], ["N", 0.0, 0.5, 0.1822], ["N", 0.1667, 0.8333, 0.1822], ["N", 0.0, 0.0, 0.1822], ["N", 0.1667, 0.3333, 0.1822], ["N", 0.3333, 0.6667, 0.1822], ["N", 0.3333, 0.1667, 0.1822], ["N", 0.5, 0.5, 0.1822], ["N", 0.6667, 0.8333, 0.1822], ["N", 0.5, 0.0, 0.1822], ["N", 0.6667, 0.3333, 0.1822], ["N", 0.8333, 0.6667, 0.1822], ["N", 0.8333, 0.1667, 0.1822], ["Ga", 0.0, 0.5, 0.2245], ["Ga", 0.1667, 0.8333, 0.2245], ["Ga", 0.0, 0.0, 0.2245], ["Ga", 0.1667, 0.3333, 0.2245], ["Ga", 0.3333, 0.6667, 0.2245], ["Ga", 0.3333, 0.1667, 0.2245], ["Ga", 0.5, 0.5, 0.2245], ["Ga", 0.6667, 0.8333, 0.2245], ["Ga", 0.5, 0.0, 0.2245], ["Ga", 0.6667, 0.3333, 0.2245], ["Ga", 0.8333, 0.6667, 0.2245], ["Ga", 0.8333, 0.1667, 0.2245], ["N", 0.1667, 0.6667, 0.2383], ["N", 0.3333, 1.0, 0.2383], ["N", 0.1667, 0.1667, 0.2383], ["N", 0.3333, 0.5, 0.2383], ["N", 0.5, 0.8333, 0.2383], ["N", 0.5, 0.3333, 0.2383], ["N", 0.6667, 0.6667, 0.2383], ["N", 0.8333, 1.0, 0.2383], ["N", 0.6667, 0.1667, 0.2383], ["N", 0.8333, 0.5, 0.2383], ["N", 0.0, 0.8333, 0.2383], ["N", 1.0, 0.3333, 0.2383], ["H", 0.3333, 1.0, 0.2603], ["H", 0.1667, 0.1667, 0.2603], ["H", 0.3333, 0.5, 0.2603], ["H", 0.5, 0.8333, 0.2603], ["H", 0.6667, 0.6667, 0.2603], ["H", 0.6667, 0.1667, 0.2603], ["H", 0.8333, 0.5, 0.2603], ["H", 0.0, 0.8333, 0.2603], ["H", 1.0, 0.3333, 0.2603], ["Al", 0.3414, 0.4978, 0.6599], ["Hf", 0.684, 0.7074, 0.9353], ["Al", 0.3602, 0.6647, 0.8362], ["O", 0.3025, 0.7948, 0.8406], ["Al", 0.2027, 0.0998, 0.8787], ["O", 0.9627, 0.5837, 0.7037], ["O", 0.8017, 0.075, 0.6935], ["O", 0.8262, 0.6864, 0.752], ["O", 0.2752, 0.2903, 0.8002], ["Al", 0.9308, 0.8565, 0.7767], ["N", 0.6518, 0.4051, 0.7474], ["Hf", 0.4767, 0.4575, 0.8753], ["Hf", 0.186, 0.3461, 0.7269], ["O", 0.2982, 0.2458, 0.7467], ["O", 0.655, 0.3407, 0.645], ["O", 0.758, 0.2807, 0.6911], ["O", 0.5857, 0.6524, 0.7363], ["N", 0.5373, 0.0199, 0.9587], ["Hf", 0.7523, 0.3312, 0.7739], ["N", 0.2638, 0.577, 0.8038], ["O", 0.8196, 0.0115, 0.8597], ["Al", 0.1856, 0.1698, 0.9433], ["Al", 0.9614, 0.0822, 0.833], ["Al", 0.4563, 0.3426, 0.807], ["N", 0.4067, 0.844, 0.8995], ["Al", 0.2474, 0.928, 0.7646], ["O", 0.7298, 0.5758, 0.7001], ["Al", 0.4249, 0.6421, 0.7239], ["O", 0.3188, 0.652, 0.9568], ["N", 0.5087, 0.5002, 0.6496], ["Hf", 0.0007, 0.3382, 0.9312], ["Hf", 0.0309, 0.8508, 0.9343], ["Hf", 0.8434, 0.482, 0.6689], ["N", 0.1865, 0.3439, 0.9504], ["O", 0.9635, 0.1693, 0.9072], ["O", 0.1613, 0.047, 0.9146], ["O", 0.8704, 0.8539, 0.9106], ["O", 0.1948, 0.3334, 0.647], ["O", 0.5404, 0.7932, 0.8492], ["O", 0.9216, 0.4685, 0.7494], ["N", 0.2527, 0.5446, 0.7432], ["O", 0.4877, 0.268, 0.6937], ["O", 0.8303, 0.4515, 0.8061], ["N", 0.418, 0.0312, 0.7441], ["O", 0.1056, 0.4621, 0.8929], ["Al", 0.6342, 0.5584, 0.7609], ["Al", 0.6804, 0.6328, 0.6687], ["N", 0.9933, 0.9961, 0.6492], ["O", 0.3514, 0.4963, 0.6976], ["Al", 0.6922, 0.3258, 0.8953], ["N", 0.8637, 0.4405, 0.9099], ["O", 0.7935, 0.0487, 0.8082], ["Al", 0.3959, 0.9294, 0.8133], ["O", 0.2348, 0.9645, 0.7001], ["Hf", 0.4645, 0.2322, 0.7338], ["Al", 0.0912, 0.5571, 0.725], ["Al", 0.3262, 0.0015, 0.6637], ["O", 0.0742, 0.273, 0.8383], ["Al", 0.3338, 0.8655, 0.7151], ["Hf", 0.6372, 0.0944, 0.6685], ["O", 0.5524, 0.2488, 0.7977], ["Al", 0.1092, 0.9994, 0.7148], ["O", 0.5504, 0.3606, 0.9065], ["Al", 0.7733, 0.7759, 0.7213], ["O", 0.0505, 0.0152, 0.9616], ["O", 0.2569, 0.2778, 0.8849], ["O", 0.6807, 0.8305, 0.9624], ["O", 0.3136, 0.6354, 0.6456], ["Al", 0.4886, 0.32, 0.6586], ["Al", 0.9977, 0.8302, 0.663], ["Al", 0.5204, 0.3561, 0.9455], ["Al", 0.8442, 0.9953, 0.8978], ["N", 0.5165, 0.5153, 0.9579], ["N", 0.7441, 0.1364, 0.7526], ["Al", 0.8443, 0.2221, 0.7161], ["N", 0.1692, 0.8328, 0.6488], ["O", 0.6428, 0.1573, 0.9106], ["Al", 0.5687, 0.2238, 0.8367], ["Al", 0.5489, 0.975, 0.7532], ["N", 0.8406, 0.667, 0.6485], ["Al", 0.166, 0.3649, 0.8722], ["O", 0.1091, 0.9701, 0.7539], ["O", 0.2723, 0.9938, 0.8666], ["O", 0.0656, 0.0159, 0.8519], ["N", 0.8482, 0.6742, 0.9543], ["N", 0.9985, 0.6606, 0.8568], ["Hf", 0.8148, 0.5684, 0.8366], ["Al", 0.5121, 0.7656, 0.8893], ["Al", 0.1593, 0.1539, 0.7756], ["O", 0.4726, 0.823, 0.7287], ["Al", 0.6686, 0.9758, 0.8385], ["O", 0.4845, 0.0554, 0.6392], ["O", 0.2056, 0.7591, 0.7505], ["Al", 0.6757, 0.1917, 0.9497], ["N", 0.7209, 0.0058, 0.6389], ["N", 0.0107, 0.5149, 0.6476], ["N", 0.3184, 0.1613, 0.6478], ["O", 0.1397, 0.1625, 0.6991], ["O", 0.0441, 0.2056, 0.7576], ["O", 0.3546, 0.2119, 0.9582], ["Al", 0.8535, 0.5069, 0.946], ["Al", 0.3654, 0.5252, 0.9419], ["Al", 0.1752, 0.6681, 0.6608], ["O", 0.4544, 0.295, 0.8435], ["O", 0.1744, 0.8306, 0.962], ["O", 0.8424, 0.2108, 0.9592], ["O", 0.005, 0.0331, 0.7965], ["N", 0.3287, 0.4964, 0.8525], ["O", 0.0234, 0.3604, 0.7121], ["Al", 0.822, 0.9688, 0.6673], ["O", 0.7105, 0.3477, 0.8571], ["Al", 0.8264, 0.5445, 0.7298], ["O", 0.7074, 0.7959, 0.6836], ["Al", 0.2906, 0.6767, 0.7723], ["Hf", 0.1075, 0.8584, 0.8369], ["Al", 0.2285, 0.4096, 0.8179], ["Al", 0.159, 0.1638, 0.6606], ["Al", 0.3868, 0.9266, 0.8689], ["O", 0.9519, 0.8594, 0.7013], ["O", 0.831, 0.9117, 0.7529], ["O", 0.0977, 0.7171, 0.9144], ["N", 0.0214, 0.5163, 0.9585], ["Al", 0.0166, 0.5729, 0.8894], ["O", 0.9244, 0.7645, 0.8096], ["N", 0.537, 0.0426, 0.8401], ["O", 0.2256, 0.6906, 0.6977], ["Al", 0.1772, 0.6847, 0.946], ["N", 0.4867, 0.6049, 0.9073], ["O", 0.5607, 0.5116, 0.7943], ["O", 0.4537, 0.8621, 0.7843], ["Al", 0.8613, 0.0725, 0.7712], ["O", 0.6607, 0.5764, 0.8576], ["O", 0.6639, 0.9042, 0.9081], ["N", 0.678, 0.3543, 0.9596], ["N", 0.2464, 0.9469, 0.8026], ["Al", 0.5448, 0.9684, 0.9226], ["O", 0.4547, 0.97, 0.6867]]}, "structure_after_r2scan": {"lattice_angstrom": [[9.567, 5.524, 0.0], [-9.567, 5.524, 0.0], [0.0, 0.0, 46.284]], "sites_fractional": [["Ga", 0.9951, 0.4951, 0.608], ["Ga", 0.1614, 0.828, 0.6073], ["Ga", 0.9935, 0.993, 0.607], ["Ga", 0.1616, 0.3282, 0.6061], ["Ga", 0.3279, 0.661, 0.6053], ["Ga", 0.3237, 0.1584, 0.6065], ["Ga", 0.5016, 0.5008, 0.6076], ["Ga", 0.6669, 0.852, 0.6067], ["Ga", 0.4909, 0.0011, 0.6028], ["Ga", 0.6619, 0.3306, 0.6043], ["Ga", 0.8307, 0.6647, 0.6078], ["Ga", 0.8193, 0.1452, 0.6064], ["N", 0.1626, 0.6617, 0.5923], ["N", 0.3219, 0.9947, 0.5907], ["N", 0.1596, 0.162, 0.5925], ["N", 0.331, 0.4954, 0.5929], ["N", 0.4924, 0.8314, 0.5927], ["N", 0.4937, 0.3302, 0.5926], ["N", 0.6641, 0.6742, 0.5947], ["N", 0.8365, 0.9964, 0.5895], ["N", 0.6651, 0.1653, 0.5916], ["N", 0.8293, 0.4977, 0.5924], ["N", 0.9965, 0.8291, 0.5927], ["N", 0.9905, 0.323, 0.5946], ["Ga", 0.1659, 0.6666, 0.5504], ["Ga", 0.3307, 0.9992, 0.5494], ["Ga", 0.1653, 0.1655, 0.5504], ["Ga", 0.3334, 0.4991, 0.5503], ["Ga", 0.4993, 0.8326, 0.5499], ["Ga", 0.4986, 0.3328, 0.5503], ["Ga", 0.667, 0.6684, 0.5513], ["Ga", 0.8346, 0.9998, 0.5488], ["Ga", 0.6677, 0.1674, 0.5495], ["Ga", 0.8336, 0.5006, 0.5504], ["Ga", 0.9998, 0.8331, 0.5506], ["Ga", 0.9984, 0.3319, 0.5511], ["N", 0.0, 0.5, 0.5363], ["N", 0.1667, 0.8333, 0.5363], ["N", 0.0, 0.0, 0.5363], ["N", 0.1667, 0.3333, 0.5363], ["N", 0.3333, 0.6667, 0.5363], ["N", 0.3333, 0.1667, 0.5363], ["N", 0.5, 0.5, 0.5363], ["N", 0.6667, 0.8333, 0.5363], ["N", 0.5, 0.0, 0.5363], ["N", 0.6667, 0.3333, 0.5363], ["N", 0.8333, 0.6667, 0.5363], ["N", 0.8333, 0.1667, 0.5363], ["Ga", 0.0, 0.5, 0.494], ["Ga", 0.1667, 0.8333, 0.494], ["Ga", 0.0, 0.0, 0.494], ["Ga", 0.1667, 0.3333, 0.494], ["Ga", 0.3333, 0.6667, 0.494], ["Ga", 0.3333, 0.1667, 0.494], ["Ga", 0.5, 0.5, 0.494], ["Ga", 0.6667, 0.8333, 0.494], ["Ga", 0.5, 0.0, 0.494], ["Ga", 0.6667, 0.3333, 0.494], ["Ga", 0.8333, 0.6667, 0.494], ["Ga", 0.8333, 0.1667, 0.494], ["N", 0.1667, 0.6667, 0.4801], ["N", 0.3333, 1.0, 0.4801], ["N", 0.1667, 0.1667, 0.4801], ["N", 0.3333, 0.5, 0.4801], ["N", 0.5, 0.8333, 0.4801], ["N", 0.5, 0.3333, 0.4801], ["N", 0.6667, 0.6667, 0.4801], ["N", 0.8333, 1.0, 0.4801], ["N", 0.6667, 0.1667, 0.4801], ["N", 0.8333, 0.5, 0.4801], ["N", 0.0, 0.8333, 0.4801], ["N", 1.0, 0.3333, 0.4801], ["Ga", 0.1667, 0.6667, 0.4379], ["Ga", 0.3333, 1.0, 0.4379], ["Ga", 0.1667, 0.1667, 0.4379], ["Ga", 0.3333, 0.5, 0.4379], ["Ga", 0.5, 0.8333, 0.4379], ["Ga", 0.5, 0.3333, 0.4379], ["Ga", 0.6667, 0.6667, 0.4379], ["Ga", 0.8333, 1.0, 0.4379], ["Ga", 0.6667, 0.1667, 0.4379], ["Ga", 0.8333, 0.5, 0.4379], ["Ga", 0.0, 0.8333, 0.4379], ["Ga", 1.0, 0.3333, 0.4379], ["N", 0.0, 0.5, 0.424], ["N", 0.1667, 0.8333, 0.424], ["N", 0.0, 0.0, 0.424], ["N", 0.1667, 0.3333, 0.424], ["N", 0.3333, 0.6667, 0.424], ["N", 0.3333, 0.1667, 0.424], ["N", 0.5, 0.5, 0.424], ["N", 0.6667, 0.8333, 0.424], ["N", 0.5, 0.0, 0.424], ["N", 0.6667, 0.3333, 0.424], ["N", 0.8333, 0.6667, 0.424], ["N", 0.8333, 0.1667, 0.424], ["Ga", 0.0, 0.5, 0.3818], ["Ga", 0.1667, 0.8333, 0.3818], ["Ga", 0.0, 0.0, 0.3818], ["Ga", 0.1667, 0.3333, 0.3818], ["Ga", 0.3333, 0.6667, 0.3818], ["Ga", 0.3333, 0.1667, 0.3818], ["Ga", 0.5, 0.5, 0.3818], ["Ga", 0.6667, 0.8333, 0.3818], ["Ga", 0.5, 0.0, 0.3818], ["Ga", 0.6667, 0.3333, 0.3818], ["Ga", 0.8333, 0.6667, 0.3818], ["Ga", 0.8333, 0.1667, 0.3818], ["N", 0.1667, 0.6667, 0.3679], ["N", 0.3333, 1.0, 0.3679], ["N", 0.1667, 0.1667, 0.3679], ["N", 0.3333, 0.5, 0.3679], ["N", 0.5, 0.8333, 0.3679], ["N", 0.5, 0.3333, 0.3679], ["N", 0.6667, 0.6667, 0.3679], ["N", 0.8333, 1.0, 0.3679], ["N", 0.6667, 0.1667, 0.3679], ["N", 0.8333, 0.5, 0.3679], ["N", 0.0, 0.8333, 0.3679], ["N", 1.0, 0.3333, 0.3679], ["H", 0.3333, 1.0, 0.3459], ["H", 0.1667, 0.1667, 0.3459], ["H", 0.3333, 0.5, 0.3459], ["H", 0.5, 0.8333, 0.3459], ["H", 0.6667, 0.6667, 0.3459], ["H", 0.6667, 0.1667, 0.3459], ["H", 0.8333, 0.5, 0.3459], ["H", 0.0, 0.8333, 0.3459], ["H", 1.0, 0.3333, 0.3459], ["Ga", 0.0077, 0.503, 0.9997], ["Ga", 0.1709, 0.8377, 0.0021], ["Ga", 0.0053, 0.0027, 0.0013], ["Ga", 0.172, 0.3377, 0.9962], ["Ga", 0.3367, 0.6685, 0.9998], ["Ga", 0.3396, 0.1719, 0.0], ["Ga", 0.5073, 0.5055, 0.9996], ["Ga", 0.6693, 0.8353, 0.0019], ["Ga", 0.5034, 0.9988, 0.9983], ["Ga", 0.6709, 0.3389, 0.0017], ["Ga", 0.8368, 0.6695, 0.9979], ["Ga", 0.8368, 0.1727, 0.0005], ["N", 0.1731, 0.6707, 0.0144], ["N", 0.3386, 0.0054, 0.0135], ["N", 0.1724, 0.1733, 0.0131], ["N", 0.3359, 0.5015, 0.0127], ["N", 0.5008, 0.8325, 0.0141], ["N", 0.5029, 0.3371, 0.0146], ["N", 0.6731, 0.6692, 0.0145], ["N", 0.8382, 0.0056, 0.0132], ["N", 0.67, 0.1696, 0.0144], ["N", 0.8407, 0.5058, 0.0139], ["N", 0.0013, 0.8343, 0.0142], ["N", 0.0075, 0.3355, 0.0133], ["Ga", 0.1676, 0.6667, 0.0562], ["Ga", 0.3348, 0.0014, 0.0558], ["Ga", 0.1681, 0.1689, 0.0556], ["Ga", 0.3331, 0.4997, 0.0553], ["Ga", 0.4993, 0.8331, 0.056], ["Ga", 0.5002, 0.3339, 0.0563], ["Ga", 0.6678, 0.6663, 0.0561], ["Ga", 0.834, 0.0012, 0.056], ["Ga", 0.6668, 0.1668, 0.056], ["Ga", 0.8347, 0.5015, 0.0558], ["Ga", 0.9991, 0.8324, 0.0561], ["Ga", 0.0017, 0.3338, 0.0555], ["N", 0.0, 0.5, 0.0699], ["N", 0.1667, 0.8333, 0.0699], ["N", 0.0, 0.0, 0.0699], ["N", 0.1667, 0.3333, 0.0699], ["N", 0.3333, 0.6667, 0.0699], ["N", 0.3333, 0.1667, 0.0699], ["N", 0.5, 0.5, 0.0699], ["N", 0.6667, 0.8333, 0.0699], ["N", 0.5, 0.0, 0.0699], ["N", 0.6667, 0.3333, 0.0699], ["N", 0.8333, 0.6667, 0.0699], ["N", 0.8333, 0.1667, 0.0699], ["Ga", 0.0, 0.5, 0.1122], ["Ga", 0.1667, 0.8333, 0.1122], ["Ga", 0.0, 0.0, 0.1122], ["Ga", 0.1667, 0.3333, 0.1122], ["Ga", 0.3333, 0.6667, 0.1122], ["Ga", 0.3333, 0.1667, 0.1122], ["Ga", 0.5, 0.5, 0.1122], ["Ga", 0.6667, 0.8333, 0.1122], ["Ga", 0.5, 0.0, 0.1122], ["Ga", 0.6667, 0.3333, 0.1122], ["Ga", 0.8333, 0.6667, 0.1122], ["Ga", 0.8333, 0.1667, 0.1122], ["N", 0.1667, 0.6667, 0.1261], ["N", 0.3333, 1.0, 0.1261], ["N", 0.1667, 0.1667, 0.1261], ["N", 0.3333, 0.5, 0.1261], ["N", 0.5, 0.8333, 0.1261], ["N", 0.5, 0.3333, 0.1261], ["N", 0.6667, 0.6667, 0.1261], ["N", 0.8333, 1.0, 0.1261], ["N", 0.6667, 0.1667, 0.1261], ["N", 0.8333, 0.5, 0.1261], ["N", 0.0, 0.8333, 0.1261], ["N", 1.0, 0.3333, 0.1261], ["Ga", 0.1667, 0.6667, 0.1683], ["Ga", 0.3333, 1.0, 0.1683], ["Ga", 0.1667, 0.1667, 0.1683], ["Ga", 0.3333, 0.5, 0.1683], ["Ga", 0.5, 0.8333, 0.1683], ["Ga", 0.5, 0.3333, 0.1683], ["Ga", 0.6667, 0.6667, 0.1683], ["Ga", 0.8333, 1.0, 0.1683], ["Ga", 0.6667, 0.1667, 0.1683], ["Ga", 0.8333, 0.5, 0.1683], ["Ga", 0.0, 0.8333, 0.1683], ["Ga", 1.0, 0.3333, 0.1683], ["N", 0.0, 0.5, 0.1822], ["N", 0.1667, 0.8333, 0.1822], ["N", 0.0, 0.0, 0.1822], ["N", 0.1667, 0.3333, 0.1822], ["N", 0.3333, 0.6667, 0.1822], ["N", 0.3333, 0.1667, 0.1822], ["N", 0.5, 0.5, 0.1822], ["N", 0.6667, 0.8333, 0.1822], ["N", 0.5, 0.0, 0.1822], ["N", 0.6667, 0.3333, 0.1822], ["N", 0.8333, 0.6667, 0.1822], ["N", 0.8333, 0.1667, 0.1822], ["Ga", 0.0, 0.5, 0.2245], ["Ga", 0.1667, 0.8333, 0.2245], ["Ga", 0.0, 0.0, 0.2245], ["Ga", 0.1667, 0.3333, 0.2245], ["Ga", 0.3333, 0.6667, 0.2245], ["Ga", 0.3333, 0.1667, 0.2245], ["Ga", 0.5, 0.5, 0.2245], ["Ga", 0.6667, 0.8333, 0.2245], ["Ga", 0.5, 0.0, 0.2245], ["Ga", 0.6667, 0.3333, 0.2245], ["Ga", 0.8333, 0.6667, 0.2245], ["Ga", 0.8333, 0.1667, 0.2245], ["N", 0.1667, 0.6667, 0.2383], ["N", 0.3333, 1.0, 0.2383], ["N", 0.1667, 0.1667, 0.2383], ["N", 0.3333, 0.5, 0.2383], ["N", 0.5, 0.8333, 0.2383], ["N", 0.5, 0.3333, 0.2383], ["N", 0.6667, 0.6667, 0.2383], ["N", 0.8333, 1.0, 0.2383], ["N", 0.6667, 0.1667, 0.2383], ["N", 0.8333, 0.5, 0.2383], ["N", 0.0, 0.8333, 0.2383], ["N", 1.0, 0.3333, 0.2383], ["H", 0.3333, 1.0, 0.2603], ["H", 0.1667, 0.1667, 0.2603], ["H", 0.3333, 0.5, 0.2603], ["H", 0.5, 0.8333, 0.2603], ["H", 0.6667, 0.6667, 0.2603], ["H", 0.6667, 0.1667, 0.2603], ["H", 0.8333, 0.5, 0.2603], ["H", 0.0, 0.8333, 0.2603], ["H", 1.0, 0.3333, 0.2603], ["Al", 0.3329, 0.49, 0.6605], ["Hf", 0.6766, 0.7007, 0.9355], ["Al", 0.3484, 0.6543, 0.8368], ["O", 0.2889, 0.783, 0.8419], ["Al", 0.1906, 0.09, 0.8791], ["O", 0.9515, 0.5727, 0.7046], ["O", 0.791, 0.062, 0.6947], ["O", 0.8122, 0.6739, 0.7517], ["O", 0.2634, 0.2791, 0.8008], ["Al", 0.9195, 0.8456, 0.7773], ["N", 0.6371, 0.3914, 0.7481], ["Hf", 0.4669, 0.4488, 0.8758], ["Hf", 0.1714, 0.3348, 0.7278], ["O", 0.2848, 0.2315, 0.7475], ["O", 0.6481, 0.3364, 0.6453], ["O", 0.7471, 0.2683, 0.6916], ["O", 0.5734, 0.6403, 0.7367], ["N", 0.5324, 0.0138, 0.9595], ["Hf", 0.7395, 0.3184, 0.7747], ["N", 0.2496, 0.5658, 0.8047], ["O", 0.8073, 0.0028, 0.8605], ["Al", 0.1789, 0.1627, 0.9436], ["Al", 0.9484, 0.0711, 0.8337], ["Al", 0.4442, 0.3307, 0.8077], ["N", 0.3956, 0.8343, 0.901], ["Al", 0.2325, 0.9135, 0.7655], ["O", 0.7154, 0.5503, 0.6989], ["Al", 0.4119, 0.6297, 0.7246], ["O", 0.3122, 0.6454, 0.9576], ["N", 0.5003, 0.4927, 0.6502], ["Hf", 0.9923, 0.3303, 0.9314], ["Hf", 0.0245, 0.843, 0.9344], ["Hf", 0.8337, 0.4735, 0.6695], ["N", 0.1801, 0.3373, 0.9513], ["O", 0.9521, 0.1569, 0.909], ["O", 0.1547, 0.0394, 0.9152], ["O", 0.8628, 0.8461, 0.911], ["O", 0.1869, 0.3261, 0.6475], ["O", 0.5282, 0.7827, 0.8503], ["O", 0.9072, 0.457, 0.7502], ["N", 0.2402, 0.5324, 0.7442], ["O", 0.4761, 0.2521, 0.694], ["O", 0.8196, 0.4347, 0.8072], ["N", 0.4036, 0.0172, 0.7453], ["O", 0.0957, 0.452, 0.8933], ["Al", 0.6208, 0.5452, 0.7613], ["Al", 0.672, 0.6227, 0.6693], ["N", 0.9863, 0.9889, 0.6499], ["O", 0.3389, 0.4865, 0.6982], ["Al", 0.6825, 0.3167, 0.8958], ["N", 0.8543, 0.4299, 0.9108], ["O", 0.7807, 0.0365, 0.8091], ["Al", 0.3822, 0.9182, 0.8144], ["O", 0.2259, 0.9563, 0.7007], ["Hf", 0.4504, 0.2176, 0.7341], ["Al", 0.0802, 0.5496, 0.7263], ["Al", 0.3202, 0.9951, 0.6645], ["O", 0.0626, 0.2617, 0.839], ["Al", 0.3223, 0.8548, 0.7158], ["Hf", 0.6281, 0.0811, 0.6694], ["O", 0.5407, 0.2371, 0.7986], ["Al", 0.0996, 0.9899, 0.7154], ["O", 0.5417, 0.3529, 0.9072], ["Al", 0.7629, 0.7712, 0.7229], ["O", 0.0455, 0.008, 0.9622], ["O", 0.245, 0.2681, 0.8859], ["O", 0.673, 0.8207, 0.963], ["O", 0.3071, 0.6289, 0.6463], ["Al", 0.4815, 0.3122, 0.6592], ["Al", 0.991, 0.823, 0.6635], ["Al", 0.5138, 0.3501, 0.946], ["Al", 0.8336, 0.9848, 0.8983], ["N", 0.5102, 0.5089, 0.9585], ["N", 0.7299, 0.1236, 0.7534], ["Al", 0.8309, 0.2094, 0.7171], ["N", 0.1631, 0.8261, 0.6494], ["O", 0.6332, 0.1486, 0.9111], ["Al", 0.5567, 0.2124, 0.8375], ["Al", 0.535, 0.9623, 0.7545], ["N", 0.8338, 0.6615, 0.649], ["Al", 0.1567, 0.356, 0.8723], ["O", 0.0951, 0.9569, 0.7546], ["O", 0.2578, 0.9811, 0.8675], ["O", 0.051, 0.0043, 0.853], ["N", 0.8413, 0.668, 0.955], ["N", 0.983, 0.6494, 0.8576], ["Hf", 0.8022, 0.5573, 0.8365], ["Al", 0.5003, 0.7559, 0.8902], ["Al", 0.1466, 0.1418, 0.7765], ["O", 0.4586, 0.8098, 0.7302], ["Al", 0.6554, 0.9651, 0.8394], ["O", 0.4785, 0.0472, 0.6402], ["O", 0.1901, 0.7443, 0.7513], ["Al", 0.6686, 0.1854, 0.95], ["N", 0.7153, 0.9964, 0.6397], ["N", 0.0034, 0.5087, 0.6483], ["N", 0.3108, 0.1541, 0.6482], ["O", 0.1299, 0.1527, 0.6996], ["O", 0.0313, 0.1939, 0.7587], ["O", 0.3483, 0.2063, 0.9588], ["Al", 0.8468, 0.5005, 0.9465], ["Al", 0.3582, 0.5179, 0.9424], ["Al", 0.1679, 0.6606, 0.6614], ["O", 0.4412, 0.2827, 0.8443], ["O", 0.1666, 0.8229, 0.9623], ["O", 0.8361, 0.2078, 0.9599], ["O", 0.9927, 0.0212, 0.7974], ["N", 0.3184, 0.4859, 0.8528], ["O", 0.0094, 0.3477, 0.7136], ["Al", 0.8147, 0.9586, 0.6683], ["O", 0.698, 0.3377, 0.8578], ["Al", 0.8111, 0.5293, 0.7299], ["O", 0.6988, 0.7844, 0.6849], ["Al", 0.2779, 0.6646, 0.7731], ["Hf", 0.0945, 0.8466, 0.8378], ["Al", 0.2161, 0.3985, 0.8183], ["Al", 0.1515, 0.1567, 0.6611], ["Al", 0.3732, 0.9145, 0.8701], ["O", 0.9416, 0.8504, 0.7021], ["O", 0.8176, 0.9002, 0.7541], ["O", 0.0869, 0.7068, 0.9148], ["N", 0.0158, 0.5105, 0.9589], ["Al", 0.0049, 0.5619, 0.8898], ["O", 0.9104, 0.7519, 0.8099], ["N", 0.5233, 0.0309, 0.8414], ["O", 0.2144, 0.6814, 0.6985], ["Al", 0.1711, 0.6782, 0.946], ["N", 0.476, 0.5955, 0.9081], ["O", 0.5518, 0.5001, 0.7952], ["O", 0.44, 0.85, 0.7857], ["Al", 0.8483, 0.0614, 0.7722], ["O", 0.6505, 0.5666, 0.8584], ["O", 0.6536, 0.8932, 0.9091], ["N", 0.6711, 0.348, 0.9603], ["N", 0.2324, 0.9346, 0.8035], ["Al", 0.5356, 0.9607, 0.9234], ["O", 0.4457, 0.9586, 0.6877]]}, "definitions": "The barrier for holes is the channel's valence edge less the insulator's, and that for electrons is the insulator's conduction edge less the channel's. By our own rule, the glass's valence edge passes over one filled level for every 20 anions, which in oxides usually puts it 0.2 to 0.7 eV under the highest, and with nitrogen can put it further. Its conduction edge passes over up to as many empty levels that are spread over fewer than ten atoms.", "run_times": ["r²SCAN and HSE06 on the channel's crystal (4 atoms): 11 s on 16 vCPUs (Intel Xeon).", "melt, quench and vibrations of the glass with PET-MAD, 6 runs (122 atoms): 2,250 to 2,827 s each on 4 vCPUs (AMD EPYC).", "r²SCAN relaxation of the glass in the DFT code, 6 runs (122 atoms): 107 to 563 s each on 16 vCPUs (AMD EPYC, Intel Xeon).", "levels of the glass in the DFT code, once with HSE06 and twice with dielectric-dependent PBE0, 6 runs (122 atoms): 237 to 898 s each on 16 vCPUs (AMD EPYC, Intel Xeon).", "melt and quench of the insulator on the channel with PET-MAD, 10 runs (305 atoms): 1,563 to 2,465 s each on 16 vCPUs (AMD EPYC).", "r²SCAN relaxation of the stack in the DFT code, 10 runs (395 atoms): 376 to 1,058 s each on 16 vCPUs (AMD EPYC, Intel Xeon)."]}